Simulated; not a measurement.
{"formula": "MgGa2Sn2", "space_group": "P4/mbm", "property": "optical response and colour of a metal", "method": {"name": "r²SCAN", "program": "dft", "known_error": "In our tests on 21 metals, its reflectance near 633 nm missed the measured one by 4 percentage points in the median, but by 19 to 28 in copper, TiN and AuAl₂, and in an earlier test by 38 in VN."}, "notes": ["The spectrum is that of independent particles, without local fields or spin–orbit coupling. The free electrons' damping isn't calculated, but taken as 0.1 eV. The transitions between bands are smeared by 0.1 eV, and their lifetimes, which would smooth peaks and dips, are left out.", "A reflectance is a flat surface's at normal incidence, and the colour is that of its mirror reflection in daylight. They and ε are means over polarisations. The film is free-standing and has that mean ε, and the sunlight is AM1.5G. The sphere is far smaller than the wavelength, and a value for a range is a mean over photon energy.", "The lowest plasmon is taken as the first energy at which ε₁ rises through zero with an ε₂ under 2, or under 5 if that zero is sharp. The strongest peak of energy loss can lie far higher. Over 8 eV ε₁ often grazes zero, so the plasmon can be many eV wide, and another zero could have counted. Its energy hasn't been tested against measurement.", "The remaining notes are on the crystal's structure and ground state.", "r²SCAN puts grey tin, the reference for Sn, about 0.1 eV per atom too far below white tin, the metal (against the real difference in Mehl et al., arXiv:2010.07168). So a metal's formation energy can be about 0.1 eV too high for each Sn atom, as our fit to measured intermetallics also finds, with a wide scatter. That changes its energy above the hull only where elemental Sn is a competing phase."], "structure": {"cell": {"a": 7.351, "c": 4.158}, "sites": [["Mg", "2a", 0, 0, 0], ["Ga", "4g", 0.1229, 0.6229, 0], ["Sn", "4h", 0.314, 0.814, 0.5]], "relaxed_in": "r²SCAN", "starting_structure": "a calculated one from the Alexandria database"}, "values": {"unscreened_plasma_energy_of_free_electrons_eV": 7.44, "least_unscreened_plasma_energy_over_polarisations_eV": 6.86, "polarisation_of_plasmon_and_onset": "along c", "lowest_plasmon_eV": 13.36, "interband_onset_eV": null, "reflectance_percent": {"450 nm": 86, "550 nm": 84, "633 nm": 83, "650 nm": 83}, "permittivity_at_633_nm": {"ε1": -37, "ε2": 30}, "interband_ε2": {"0.5 eV": 187, "0.75 eV": 120, "1 eV": 73, "1.25 eV": 51, "1.5 eV": 46, "2 eV": 28, "3 eV": 8.5, "5 eV": 1.8}, "plasmonic_quality_−ε1/ε2_at_633_nm": 1.2, "colour_CIELAB": {"L*": 93, "a*": 0, "b*": -1, "C*": 1}, "sunlight_absorbed_by_an_opaque_piece_percent": 15, "daylight_through_a_10_nm_film_percent": 10, "width_of_hyperbolic_range_eV": 0.0, "absorption_of_a_small_sphere_in_water_um2_per_um3": {"400 to 700 nm": 4.7, "700 to 1350 nm": 1.5}, "mean_interband_ε2_from_800_to_2500_nm": 88}, "ground_state": {"method": "r²SCAN", "program": "dft", "energy_above_hull_meV_per_atom": 178, "magnetic_order": "none"}, "notes_on_the_results": {"notes": ["The free electrons' plasma energy is 7.44 eV (6.9 across c and 8.5 along c). The plasmon is given for light polarised along c, where the crystal conducts best. With the transitions between bands, the lowest plasmon lies at 13.36 eV, where that polarisation's ε₁ rises through zero and ε₂, with the free electrons' part, is 0.10.", "For light polarised along c, the ε₂ of the transitions between bands is already over 1 at 0.3 eV, the lowest energy that is looked at, so no onset is given. A clear window, in which it stays under 1 just above the plasmon, is looked for only where the plasmon lies under 5 eV.", "At 633 nm, depending on the polarisation, it reflects 80% across c and 88% along c, a contrast of 7 points by the unrounded values.", "The absorption of a small sphere of it in water has no strong, clear peak between 0.5 and 5 eV, but rises to 57 μm² per μm³ by 5 eV. The sphere's plasmon needs ε₁ near −3.5 and a small ε₂."]}, "run_times": {"this_property": ["r²SCAN single point with independent-particle optics (10 atoms, 252 k-points, 63-point k-mesh for the optics, 132 bands, k·p interpolation between the k-points): 70 s on 4 vCPUs (AMD EPYC)."]}}